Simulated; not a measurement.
{"formula": "Y4InSe3", "space_group": "Cmmm", "property": "electric field gradients and quadrupole couplings", "method": {"name": "r²SCAN+rVV10", "program": "dft", "known_error": "In our tests on 74 crystals, 83 quadrupole couplings of various elements lay typically 10% from the measured ones, and within 25% four times in five, though small ones can be far off."}, "notes": ["The gradients are for atoms at rest. Vzz is the tensor's principal value of largest size. A coupling is the size of eQVzz/h, for the isotope's tabulated quadrupole moment Q (Stone, IAEA, INDC(NDS)-0833, 2021). A site's number counts its element's sites in the structure's order.", "Spin–orbit coupling is left out, which can move the gradients at and beside In. In our tests it moved some heavy elements' by next to nothing, and Bi's in Bi₂Se₃ by over half."], "caution": "Some of these results are doubtful; see the notes after them.", "values": {"sites": {"In": {"Vzz_1e21_V_per_m2": 12.8, "asymmetry": 0.11, "Vzz_axis": "along c", "isotope": "115In", "quadrupole_coupling_size_MHz": 238, "highest_NQR_line_MHz": 39.7}, "Y1": {"Vzz_1e21_V_per_m2": 4.81, "asymmetry": 0.07}, "Y2": {"Vzz_1e21_V_per_m2": -3.9, "asymmetry": 0.21}, "Se1": {"Vzz_1e21_V_per_m2": -4.17, "asymmetry": 0.64}, "Se2": {"Vzz_1e21_V_per_m2": 4.11, "asymmetry": 0.55}}}, "structure": {"cell": {"a": 8.471, "b": 11.785, "c": 4.04}, "sites": [["In", "2a", 0, 0, 0], ["Y", "4h", 0.2568, 0, 0.5], ["Y", "4i", 0, 0.2499, 0], ["Se", "2b", 0.5, 0, 0], ["Se", "4f", 0.25, 0.25, 0.5]], "relaxed_in": "r²SCAN+rVV10", "starting_structure": "a guess, made by putting other elements into a known structure and scaling its cell"}, "ground_state": {"method": "r²SCAN+rVV10", "program": "dft", "energy_above_hull_meV_per_atom": 31, "magnetic_order": "none"}, "notes_on_the_results": {"notes": ["By Löwdin's projections, In's p orbital along the axis of Vzz holds 0.79 electrons, and the two across it 0.96 each on average. These counts move charge from anions to cations, so they compare only between sites with like neighbours, and to about 0.03 electron. In our tests an imbalance of under 0.2 electron followed the gradient poorly.", "At Y1, Y2, Se1 and Se2, a coarser mesh of k-points may change the gradient by up to a quarter, or by 0.04 × 10²¹ V/m² where it is small.", "The remaining notes are on the crystal's structure and ground state.", "The crystal lies 31 meV per atom above another structure of this formula, one from Alexandria in space group I4/mmm."]}, "run_times": {"this_property": ["r²SCAN+rVV10 single point with electric field gradients, 2 runs (8 atoms): 15 s (2,000 k-points) and 16 s (960 k-points) on 16 vCPUs (AMD EPYC).", "r²SCAN+rVV10 single point (8 atoms, 432 k-points): 47 s on 4 vCPUs (Intel Xeon).", "Together these used 11 vCPU-minutes."]}}